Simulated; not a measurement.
{"formula": "BP", "crystal": "BP", "space_group": "F-43m", "property": "how much a point defect lowers the lattice thermal conductivity", "of": {"defect": "Hf on B's site", "site": "4a (0, 0, 0)", "charge": 1, "unpaired_electrons": 0, "guest's_distance_from_that_site_in_r²SCAN_Å": 0.88, "masses_amu": {"Hf": 178.5, "B": 10.8}, "1e20_per_cm3_as_percent_of_the_atoms": 0.12}, "series": ["Defects on B's site in BP, at a charge of +1, as scatterers of heat", "Hf on B's site in BP, at each charge, as a scatterer of heat", "Hf on B's site in different crystals, at a charge of +1, as a scatterer of heat"], "method": {"programs": "VASP 6.6.1 for the forces, phono3py 4.13 for three-phonon scattering and the Boltzmann equation, FourPhonon 1.3 for four-phonon scattering, and our own scripts for the sum over the three lowest branches, isotope scattering (by Tamura's formula), relaxations, force constants and T-matrix", "steps": ["The defect's spin and starting structure were taken from a separate search of ours in VASP, among several structures.", "It was relaxed in r²SCAN in supercells of 64 and 216 sites, and from r²SCAN's structure in HSE06 and in PBEsol in 64, each at that method's own lattice constants, in a uniform background charge. Since one k-point can distort a defect in the small supercell, r²SCAN relaxed it there with 4 symmetric ones, and the force that one alone then leaves was taken out of the other two methods' relaxations. Its distances and stretching constants are given for the large supercell in r²SCAN, and for the small one in the other two.", "In each of those, force constants were calculated for the guest and its first neighbours, and for any far-moved or spin-bearing atoms and their neighbours, by moves of ±0.02 Å, with symmetry used for equivalent atoms. In r²SCAN's small supercell that was done for the nearest 20 atoms, out to about the second neighbours, and every method takes the outer ones' part from there. HSE06 and PBEsol take the change from the small supercell to the large one from r²SCAN. Further out, to about 9 Å, the change in the force constants comes from the defect's strain and the pure crystal's third-order constants.", "Each phonon's rate of scattering is the T-matrix's, which holds to all orders for one defect in an endless crystal (after Mingo and others, 2010). It's averaged over the defect's orientations, multiplied by the concentration, and added to the phonon's other rates. A rate that is given for a frequency is a weighted mean over the phonons within about 12% of it, each scaled to it as the fourth power (or within about 20% and as the square, for the pure crystal's). So near a sharp resonance it can be far from the rate at that very frequency. Mass and bonds interfere, so their separate parts don't add up to the whole. A resonance here is a frequency at which one scattering channel's phase shift rises through an odd multiple of π/2, where that channel scatters as strongly as it can. It may be sharp or very broad, and is counted only if the shift goes on by at least 0.1π before it falls back. The shifts are found with the crystal's spectrum smoothed over about 0.2% of its highest frequency, so a resonance that needs a sharper feature of that spectrum, such as a flat band's edge, isn't counted. In 200 tests on coarser grids of frequencies and wavevectors, 96% gave the same result within 3%. In the others the lowest resonance moved by up to 60%, or was found on only one grid.", "The pure crystal was relaxed in each method, at 0 K and with no thermal expansion. HSE06's was relaxed in r²SCAN with the hybrid's change in the forces and stress added, as found in a supercell of 64 atoms.", "Its harmonic force constants come from moving each atom by ±0.02 Å, in r²SCAN in a supercell of 216 atoms. HSE06's and PBEsol's are those, plus the method's own difference from r²SCAN in 64 atoms. Each supercell has one k-point, away from Γ, and a cutoff of 420 eV. The dipoles' long-range part has VASP's Born charges in PBEsol, and the electronic permittivity in r²SCAN from our DFT code.", "Its third- and fourth-order constants were fitted to the forces in small, randomly shaken supercells, in r²SCAN and in PBEsol. HSE06 has no fit of its own. It takes r²SCAN's, with the third order multiplied by 1.04, the ratio of the two methods' cubic forces in one shaken supercell.", "The conductivity is the lattice's alone, with three-phonon, four-phonon and natural isotope scattering, and is a mean over directions unless one is named. Relaxation times were summed over a mesh of 29,791 wavevectors, except in the three lowest branches, which our own script summed over 6,000 distinct ones that crowd towards Γ. There the three- and four-phonon rates are interpolated, with the three-phonon ones near Γ calculated on meshes two and four times as fine. For longer waves than were calculated, both are taken to fall as the square of the frequency. What the full solution of the Boltzmann equation adds to the relaxation times' result was taken from a mesh of 9,261 wavevectors, and the tunnelling between branches was added."], "known_error": "This method missed our pass mark against measurements at 300 K. For 11 impurities that give few free carriers, r²SCAN's added thermal resistivity is typically off by a factor of 1.6, either way, where the mark was 1.5. The worst three are off by 2.5 to 3, and the conductivity itself typically by 22%. Of 21 pairs of their samples that differ clearly, 15 are in the right order. A twelfth impurity gave no result. It's much worse for dopants that give free carriers. For five in Si, 3C-SiC and GaN, the measured added resistivity is typically four times r²SCAN's, and can be far more, probably because the carriers' own scattering is left out. So these values aren't those of a crystal with that many free carriers. The change in the force constants is cut off beyond the nearest atoms, in every method alike. Against r²SCAN's own forces for a frozen sound wave, on ten dopants, that put the bonds' part of the scattering off by about 10% in the middle of the acoustic band, and by a typical factor of 1.5 (2.7 at worst) at the lowest frequencies tested, either way. Against published calculations of 12 defects, r²SCAN's added resistivity is within 40% for nine. For three shallow dopants it's about two to four times smaller than theirs, which we haven't explained."}, "results": {"r²SCAN": {"mean_conductivity_at_300_K_without_free_carriers_W_per_m_K": {"pure": 452, "1e17 per cm³": 443, "1e18 per cm³": 399, "1e19 per cm³": 266, "1e20 per cm³": 97.4, "1e21 per cm³": 25.8}, "defects_per_cm3_that_lower_it_by": {"a tenth": 8.1e+17, "half": 1.6e+19}, "with_1e20_defects_per_cm3": {"fall_at_300_K_percent": 78, "added_thermal_resistivity_at_300_K_m_K_per_kW": 8.1, "conductivity_at_300_K_with_part_of_the_scattering_W_per_m_K": {"the change of mass alone": 124, "the change of the bonds alone": 171}, "other_conductivities_W_per_m_K": {"at 200 K": {"pure": 903, "with_defects": 132}, "at 400 K": {"pure": 297, "with_defects": 80.8}, "at 600 K": {"pure": 177, "with_defects": 62.9}, "with boundaries that limit free paths to 20 nm, at 300 K": {"pure": 34.1, "with_defects": 23.5}, "with boundaries that limit free paths to 100 nm, at 300 K": {"pure": 105, "with_defects": 45.1}, "with boundaries that limit free paths to 1000 nm, at 300 K": {"pure": 272, "with_defects": 63.5}}, "below_which_half_of_the_heat_is_carried_by_relaxation_times_at_300_K": {"frequency_THz": {"pure": 5.7}, "free_path_nm": {"pure": 540}}, "mean_scattering_rates_of_phonons_at_300_K_per_ns": {"1.5 THz": {"by_the_defects": 1.8, "by_their_mass_alone": 1.4, "by_their_bonds_alone": 0.15, "in_the_pure_crystal": 2.3}, "2 THz": {"by_the_defects": 10, "by_their_mass_alone": 6.1, "by_their_bonds_alone": 0.47, "in_the_pure_crystal": 4.8}, "3 THz": {"by_the_defects": 520, "by_their_mass_alone": 130, "by_their_bonds_alone": 2.6, "in_the_pure_crystal": 7.2}, "4 THz": {"by_the_defects": 170, "by_their_mass_alone": 710, "by_their_bonds_alone": 9.7, "in_the_pure_crystal": 6.8}, "6 THz": {"by_the_defects": 110, "by_their_mass_alone": 80, "by_their_bonds_alone": 150, "in_the_pure_crystal": 15}, "8 THz": {"by_the_defects": 170, "by_their_mass_alone": 70, "by_their_bonds_alone": 170, "in_the_pure_crystal": 36}}}, "lowest_resonance": {"frequency_THz": 2.8}, "the_guest's_neighbours": [{"to": "3 P", "distance_Å": 2.32, "stretching_constant_eV_per_Å2": 18.2}, {"to": "3 B", "distance_Å": 2.59, "stretching_constant_eV_per_Å2": 2.3}, {"to": "1 P", "distance_Å": 2.71, "stretching_constant_eV_per_Å2": 4.3}], "B's_neighbours_in_the_pure_crystal": [{"to": "4 P", "distance_Å": 1.96, "stretching_constant_eV_per_Å2": 9.3}], "principal_stiffnesses_against_moving_that_atom_alone_eV_per_Å2": {"Hf": [9.2, 31.3, 31.3], "B in the pure crystal": [19.9, 19.9, 19.9]}}, "HSE06": {"mean_conductivity_at_300_K_without_free_carriers_W_per_m_K": {"pure": 513, "1e17 per cm³": 504, "1e18 per cm³": 453, "1e19 per cm³": 294, "1e20 per cm³": 104, "1e21 per cm³": 27.7}, "defects_per_cm3_that_lower_it_by": {"a tenth": 8.1e+17, "half": 1.5e+19}, "with_1e20_defects_per_cm3": {"fall_at_300_K_percent": 80, "added_thermal_resistivity_at_300_K_m_K_per_kW": 7.7, "conductivity_at_300_K_with_part_of_the_scattering_W_per_m_K": {"the change of mass alone": 133, "the change of the bonds alone": 182}, "other_conductivities_W_per_m_K": {"at 200 K": {"pure": 1010, "with_defects": 141}, "at 400 K": {"pure": 339, "with_defects": 86.5}, "at 600 K": {"pure": 202, "with_defects": 67.8}, "with boundaries that limit free paths to 20 nm, at 300 K": {"pure": 35.3, "with_defects": 24.1}, "with boundaries that limit free paths to 100 nm, at 300 K": {"pure": 112, "with_defects": 46.7}, "with boundaries that limit free paths to 1000 nm, at 300 K": {"pure": 305, "with_defects": 65.9}}, "below_which_half_of_the_heat_is_carried_by_relaxation_times_at_300_K": {"frequency_THz": {"pure": 5.9}, "free_path_nm": {"pure": 550}}, "mean_scattering_rates_of_phonons_at_300_K_per_ns": {"1.5 THz": {"by_the_defects": 1.8, "by_their_mass_alone": 1.4, "by_their_bonds_alone": 0.15, "in_the_pure_crystal": 2.2}, "2 THz": {"by_the_defects": 9.6, "by_their_mass_alone": 5.9, "by_their_bonds_alone": 0.48, "in_the_pure_crystal": 4.2}, "3 THz": {"by_the_defects": 610, "by_their_mass_alone": 120, "by_their_bonds_alone": 2.7, "in_the_pure_crystal": 6.2}, "4 THz": {"by_the_defects": 170, "by_their_mass_alone": 740, "by_their_bonds_alone": 10, "in_the_pure_crystal": 6.6}, "6 THz": {"by_the_defects": 120, "by_their_mass_alone": 81, "by_their_bonds_alone": 170, "in_the_pure_crystal": 12}, "8 THz": {"by_the_defects": 170, "by_their_mass_alone": 71, "by_their_bonds_alone": 170, "in_the_pure_crystal": 32}}}, "lowest_resonance": {"frequency_THz": 2.9}, "the_guest's_neighbours": [{"to": "3 P", "distance_Å": 2.31, "stretching_constant_eV_per_Å2": 18.9}, {"to": "3 B", "distance_Å": 2.56, "stretching_constant_eV_per_Å2": 2.7}, {"to": "1 P", "distance_Å": 2.71, "stretching_constant_eV_per_Å2": 4.4}], "B's_neighbours_in_the_pure_crystal": [{"to": "4 P", "distance_Å": 1.96, "stretching_constant_eV_per_Å2": 10.1}], "principal_stiffnesses_against_moving_that_atom_alone_eV_per_Å2": {"Hf": [9.9, 31.5, 31.5], "B in the pure crystal": [21.0, 21.0, 21.0]}}, "PBEsol": {"mean_conductivity_at_300_K_without_free_carriers_W_per_m_K": {"pure": 475, "1e17 per cm³": 466, "1e18 per cm³": 419, "1e19 per cm³": 272, "1e20 per cm³": 98.2, "1e21 per cm³": 26.5}, "defects_per_cm3_that_lower_it_by": {"a tenth": 7.9e+17, "half": 1.5e+19}, "with_1e20_defects_per_cm3": {"fall_at_300_K_percent": 79, "added_thermal_resistivity_at_300_K_m_K_per_kW": 8.1, "conductivity_at_300_K_with_part_of_the_scattering_W_per_m_K": {"the change of mass alone": 125, "the change of the bonds alone": 169}, "other_conductivities_W_per_m_K": {"at 200 K": {"pure": 938, "with_defects": 135}, "at 400 K": {"pure": 314, "with_defects": 80.9}, "at 600 K": {"pure": 187, "with_defects": 62.8}, "with boundaries that limit free paths to 20 nm, at 300 K": {"pure": 33.5, "with_defects": 23.0}, "with boundaries that limit free paths to 100 nm, at 300 K": {"pure": 104, "with_defects": 44.1}, "with boundaries that limit free paths to 1000 nm, at 300 K": {"pure": 280, "with_defects": 62.1}}, "below_which_half_of_the_heat_is_carried_by_relaxation_times_at_300_K": {"frequency_THz": {"pure": 5.5}, "free_path_nm": {"pure": 600}}, "mean_scattering_rates_of_phonons_at_300_K_per_ns": {"1.5 THz": {"by_the_defects": 2.1, "by_their_mass_alone": 1.6, "by_their_bonds_alone": 0.18, "in_the_pure_crystal": 2.5}, "2 THz": {"by_the_defects": 12, "by_their_mass_alone": 7.2, "by_their_bonds_alone": 0.58, "in_the_pure_crystal": 4.5}, "3 THz": {"by_the_defects": 790, "by_their_mass_alone": 180, "by_their_bonds_alone": 3.3, "in_the_pure_crystal": 5.9}, "4 THz": {"by_the_defects": 110, "by_their_mass_alone": 520, "by_their_bonds_alone": 13, "in_the_pure_crystal": 6.4}, "6 THz": {"by_the_defects": 150, "by_their_mass_alone": 68, "by_their_bonds_alone": 210, "in_the_pure_crystal": 13}, "8 THz": {"by_the_defects": 160, "by_their_mass_alone": 66, "by_their_bonds_alone": 150, "in_the_pure_crystal": 41}}}, "lowest_resonance": {"frequency_THz": 2.8}, "the_guest's_neighbours": [{"to": "3 P", "distance_Å": 2.32, "stretching_constant_eV_per_Å2": 17.5}, {"to": "3 B", "distance_Å": 2.54, "stretching_constant_eV_per_Å2": 2.9}, {"to": "1 P", "distance_Å": 2.72, "stretching_constant_eV_per_Å2": 3.9}], "B's_neighbours_in_the_pure_crystal": [{"to": "4 P", "distance_Å": 1.96, "stretching_constant_eV_per_Å2": 9.5}], "principal_stiffnesses_against_moving_that_atom_alone_eV_per_Å2": {"Hf": [9.6, 29.4, 29.4], "B in the pure crystal": [19.6, 19.6, 19.6]}}}, "agreement": "At 300 K, 1e20 of these defects per cm³ lower the mean conductivity by 78% in r²SCAN, 80% in HSE06 and 79% in PBEsol. So the methods agree closely on the added resistivity, whose largest value is 1.06 times the smallest. Beside that of the B that it replaces, the guest's mean stiffness is 20% higher in r²SCAN, 16% higher in HSE06 and 16% higher in PBEsol. In every method the change of mass alone scatters more than that of the bonds. The lowest resonance is at 2.8 THz in r²SCAN, 2.9 THz in HSE06 and 2.8 THz in PBEsol.", "structure": {"host": {"cell_in_Å": {"r²SCAN": {"a": 4.532}, "HSE06": {"a": 4.516}, "PBEsol": {"a": 4.521}}, "sites_in_r²SCAN": [["B", "4a", 0.0, 0.0, 0.0], ["P", "4c", 0.25, 0.25, 0.25]], "starting_structure": "a measured one from the Crystallography Open Database"}, "the_guest's_place_in_r²SCAN_as_fractions_of_the_cell": [0.888, 0.113, 0.112], "nearby_atoms_in_r²SCAN_in_Å_from_the_guest_with_x_along_a_and_y_in_the_plane_of_a_and_b": [["Hf", 0.0, 0.0, 0.0], ["P", 2.01, 0.81, 0.82], ["P", -0.82, -2.01, 0.82], ["P", -0.82, 0.81, -2.01], ["B", -1.79, 1.78, -0.56], ["B", 0.56, 1.78, 1.79], ["B", -1.79, -0.57, 1.79], ["P", 1.56, -1.57, -1.56], ["P", -2.9, 0.59, 0.6], ["P", -0.6, 2.89, 0.6], ["P", -0.6, 0.59, 2.9], ["B", 2.88, 1.85, -0.53], ["B", -1.85, -2.89, -0.53], ["B", -1.85, -0.54, -2.88], ["B", 0.53, 1.85, -2.88], ["B", 2.88, -0.54, 1.85], ["B", 0.53, -2.89, 1.85]]}, "notes": {"on all the methods": ["These values are for this defect alone, spread at random, with no clusters or precipitates. The higher concentrations may be far more than the crystal can dissolve.", "A charged defect comes with free carriers or with other defects that balance its charge, and their own scattering is left out, as is any heat that carriers conduct. For a shallow dopant, the free carriers can scatter more than the dopant does.", "In r²SCAN the guest has moved 0.9 Å off the site of the B that it replaces, so it isn't a plain substitution.", "Spin–orbit coupling is left out.", "In r²SCAN, the added resistivity at 1e20 per cm³ changes by 0.44% without the finest mesh of wavevectors, by relaxation times, and by 0.33% if the second neighbours' own force constants come from the strain alone.", "In the small supercell, one k-point leaves a force of up to 0.29 eV/Å in r²SCAN on the structure that was relaxed with several. So the defect feels its periodic images strongly there, and the other methods' differences from r²SCAN are less sure.", "The pure crystal's own force constants and scattering rates were calculated once beforehand, in 77 core-hours, which the runs below leave out.", "VASP prints its BRMIX warning once in a charged cell's first, rough run, since that starts from neutral atoms' density. That one is harmless."]}, "run_times": ["r²SCAN relaxation in VASP (64 atoms): 226 s on 32 vCPUs (AMD EPYC).", "r²SCAN relaxation in VASP, 2 runs (64 to 216 atoms): 29 to 546 s each on 16 vCPUs (AMD EPYC).", "r²SCAN force constants in VASP, 6 runs (64 to 216 atoms): 789 to 1,197 s each on 16 vCPUs (AMD EPYC).", "the change in the force constants, and the supercell's stability, 4 runs: 2 s each on 4 vCPUs (AMD EPYC, Intel Xeon).", "the T-matrix, and the Boltzmann equation in phono3py, 3 runs: 354 to 368 s each on 16 vCPUs (AMD EPYC).", "the scattering's phase shifts, for any resonances, 3 runs: 77 to 89 s each on 16 vCPUs (AMD EPYC, Intel Xeon).", "HSE06 relaxation in VASP (64 atoms): 223 s on 16 vCPUs (AMD EPYC).", "HSE06 force constants in VASP (64 atoms): 1,610 s on 16 vCPUs (Intel Xeon).", "PBEsol relaxation in VASP (64 atoms): 49 s on 16 vCPUs (AMD EPYC).", "PBEsol force constants in VASP (64 atoms): 223 s on 16 vCPUs (AMD EPYC)."]}